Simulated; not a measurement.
{"formula": "KTl2RuBr8", "space_group": "P2/m", "property": "Mössbauer parameters", "of": {"nucleus": "99Ru"}, "method": {"name": "r²SCAN+rVV10", "program": "dft", "known_error": "In our tests its isomer shifts missed 11 measured ones by 0.06 mm/s on average, of a range of 1.9."}, "notes": ["The parameters are for atoms at rest. Velocities are for the γ ray of 89.4 keV. The coupling is eQVzz, for the excited level's tabulated quadrupole moment Q of +231 mb (Stone, IAEA, INDC(NDS)-0833, 2021).", "The isomer shift is against Ru metal, from the density at the nucleus by a straight line that is fitted to the measured shifts of 11 sites. Four of those are complex ions, which we calculated in salts of our own choice. We haven't compared this nucleus's calculated couplings with measured ones.", "Spin–orbit coupling is left out, which can move the gradients at and beside Tl. In our tests it moved some heavy elements' by next to nothing, and Bi's in Bi₂Se₃ by over half."], "caution": "The crystal's structure or ground state is in some doubt; see the notes after the results.", "values": {"sites": {"Ru": {"isomer_shift_mm_per_s": -0.67, "quadrupole_coupling_mm_per_s": 0.81, "Vzz_1e21_V_per_m2": 10.4, "asymmetry": 0.19, "Vzz_axis": "towards a neighbouring Br"}}}, "structure": {"cell": {"a": 6.213, "b": 8.898, "c": 7.105, "beta": 110.8}, "sites": [["K", "1a", 0, 0, 0], ["Tl", "2k", 0, 0.251, 0.5], ["Ru", "1b", 0, 0.5, 0], ["Br", "2m", 0.3013, 0, 0.7042], ["Br", "2n", 0.2445, 0.5, 0.7916], ["Br", "4o", 0.2501, 0.3037, 0.2263]], "relaxed_in": "r²SCAN+rVV10", "starting_structure": "a calculated one from the Alexandria database"}, "ground_state": {"method": "r²SCAN+rVV10", "program": "dft", "energy_above_hull_meV_per_atom": 70, "magnetic_order": "none"}, "notes_on_the_results": {"notes": ["By Löwdin's projections, Ru's d orbitals hold 7.04 electrons, and dxy + dx²−y² − (dxz + dyz)/2 − dz² is +0.29, with z along the axis of Vzz. These counts move charge from anions to cations, so they compare only between sites with like neighbours, and to about 0.03 electron. A positive imbalance makes Vzz more positive, but uneven p orbitals, which aren't counted, often outweigh it.", "The remaining notes are on the crystal's structure and ground state.", "The crystal's strongest bonds, judged by their lengths, formed layers before its relaxation, and now form a three-dimensional network.", "In our runs, under 1% of the halogen-rich crystals that began from a measured structure were metals without moments. So the real crystal may distort, split its valences or take moments, and have a gap, though HSE06 seldom opened one in such a metal's own structure."]}, "run_times": {"this_property": ["r²SCAN+rVV10 single point with electric field gradients, 2 runs (12 atoms): 22 s (252 k-points) and 32 s (540 k-points) on 16 vCPUs (Intel Xeon).", "r²SCAN+rVV10 single point (12 atoms, 252 k-points): 39 s on 16 vCPUs (Intel Xeon).", "Together these used 25 vCPU-minutes."]}}